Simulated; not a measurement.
{"formula": "Sr3Ni4Al2", "space_group": "C2/m", "property": "orbital make-up of the electronic states", "method": {"name": "r²SCAN, with Löwdin's projections of the states", "program": "our DFT code", "known_error": "In our tests on 61 crystals, our DFT code and VASP agreed within 0.05 eV on a centre and 1 point on a share nine times in ten, but another choice of orbitals often changes a share by 10 to 60% of itself, and typically moves a centre by 0.1 eV, or by 0.3 for an early metal's d and 0.7 for a metal's p."}, "notes": ["Our DFT code projects the states on free atoms' orbitals, made orthogonal by Löwdin's method, and our own script averages over energy, so counts and shares are approximate.", "A shell's centre is the mean energy of the middle 80% of its filled states, over all its element's atoms, and its marks are the means around their 10% and 90% points. Its count includes its share of the bonds, so a formally empty shell has one too.", "Energies are from the Fermi level, and states are counted down to −12 eV, or −17 for Al 3p. A shell may have gaps between its marks, so its centre is a mean and needn't be a level. Weight in a distant band can pull a mark far out, and the centre too.", "Densities of states are of both spins, and are converged to about 5%, except beside narrow peaks and in dips. Those at the Fermi level are averaged over about 0.1 eV, so beside a steep edge they take in its tail.", "The rest of the states lies in shells that aren't named, such as most elements' outer s, or in no orbital, as between the atoms. Most metals' empty p shells aren't projected on, so their neighbours' counts and shares take in part of that weight.", "The empty d shell of Sr is projected on for the shares, and not for the counts.", "The d shell of Sr is wide enough to take in part of the neighbours' states, so its weight at the Fermi level can be too high."], "structure": {"cell": {"a": 11.029, "b": 4.147, "c": 8.603, "beta": 101.36}, "sites": [["Sr", "2a", 0, 0, 0], ["Sr", "4i", 0.3811, 0, 0.6151], ["Ni", "4i", 0.1049, 0, 0.6642], ["Ni", "4i", 0.2546, 0, 0.9177], ["Al", "4i", 0.3174, 0, 0.2054]], "relaxed_in": "r²SCAN", "starting_structure": "a calculated one from the Alexandria database"}, "values": {"filled_shells": {"Ni 3d": {"electrons_per_atom": 9.0, "centre_eV": -1.61, "lower_mark_eV": -2.7, "upper_mark_eV": -0.8}, "Al 3p": {"electrons_per_atom": 2.8, "centre_eV": -2.5, "lower_mark_eV": -4.3, "upper_mark_eV": -0.4}}, "states_at_the_fermi_level_per_eV_per_atom": 0.58, "mean_states_per_eV_per_atom_in_ranges_from_the_fermi_level": {"−1.5 to 0 eV": 1.58, "−0.3 to 0 eV": 0.5, "0 to 0.3 eV": 0.57, "0 to 1.5 eV": 0.59}, "shares_at_the_fermi_level_percent": {"Ni 3d": 37, "Al 3p": 24, "Sr 4d": 22, "the rest": 17}, "states_at_the_fermi_level_per_eV_per_atom_of_its_element": {"Sr 4d": 0.38, "Ni 3d": 0.48, "Al 3p": 0.63}}, "ground_state": {"method": "r²SCAN", "program": "our DFT code", "energy_above_hull_meV_per_atom": 112, "magnetic_order": "none"}, "notes_on_the_results": {"notes": ["Within 1.5 eV of the Fermi level the density of states, per eV and atom and averaged over about 0.1 eV, is highest (3.35) at −1.40 eV. It stays above half of that from −2.18 to −0.78 eV, which reaches beyond those 1.5 eV. Within 1.5 eV of the Fermi level it is lowest (0.47) at −0.15 eV."]}, "run_times": {"this_property": ["Our DFT code, r²SCAN single point with density of states, 2 runs (9 atoms, 405 k-points, 2,312-point k-mesh for the density of states): 39 to 79 s each on 16 vCPUs.", "Of these, the runs added for the analysis of the shells (methods run: r²SCAN) used 10 vCPU-minutes.", "Of these, the runs added for the analysis of the Fermi level (methods run: r²SCAN) used 21 vCPU-minutes.", "A calculation may also rest on runs that weren't added for it."]}}